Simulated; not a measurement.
{"formula": "La3AgSiSe7", "space_group": "P6_3", "property": "point defect", "of": {"defect": "N on Se's site", "site": ["Se", "6c", 0.1125, 0.5884, 0.7249]}, "method": {"name": "HSE06 supercell at one k-point, with the atoms held where r²SCAN left them after a search in PBEsol, and corrected for its size", "program": "VASP 6.6.1, with our DFT code for the band gap and the permittivities, and pydefect 0.10.1 for the correction"}, "notes": ["Only the nearest neighbours are listed, so longer bonds may be left out.", "The remaining notes are on the crystal's structure and ground state.", "r²SCAN puts Cu's and Ag's filled d levels too high, so such a compound's gap is typically 0.6 to 1.1 eV too narrow, and can close."], "caution": "Some of these results are doubtful; see the notes after them.", "structure": {"cell": {"a": 10.9, "c": 6.103}, "sites": [["Ag", "2a", 0, 0, 0], ["La", "6c", 0.1247, 0.3578, 0.4606], ["Si", "2b", "1/3", "2/3", 0.8696], ["Se", "2b", "1/3", "2/3", 0.2381], ["Se", "6c", 0.0916, 0.266, 0.9745], ["Se", "6c", 0.1125, 0.5884, 0.7249]], "relaxed_in": "r²SCAN", "starting_structure": "a measured one from the Crystallography Open Database"}, "values": {"host_band_gap_eV": 2.36, "stable_charges": null, "transition_levels": [{"charges": "+1/-1", "above_valence_band_eV": null, "below_conduction_band_eV": null}]}, "ground_state": {"method": "r²SCAN", "program": "our DFT code", "energy_above_hull_meV_per_atom": 0, "magnetic_order": "none"}, "notes_on_the_results": {"notes": ["Charges from +3 to −1 were calculated, in a supercell of 48 atoms whose images lie 10.9 Å apart. There, at one mean-value k-point, away from Γ, VASP relaxed 17 defect structures with PBEsol, and then, with r²SCAN, the best at each charge that the defect held. A relaxation stops, often at its first step in the second functional, once it is predicted to gain under 4 meV more in the first or 8 meV in the second, and that gain is counted. One that runs out of steps may have up to 50 meV left. The size correction (after Kumagai and Oba) uses a static permittivity of 15.5 to 16.1 by axis. Of three sites it is on the one that is lowest at a charge of −1, by 0.28 and 1.44 eV in PBEsol. Its other charges were started only there, and on another site its levels may differ.", "VASP then ran HSE06 on four of the defect's structures and on the perfect cell, with the atoms held. Those are the states that were stable in r²SCAN or might become so, and the hybrid hasn't tested any other charge. The valence-band top is the perfect cell's highest level, moved by r²SCAN's step from its k-point to the true top, and the gap of 2.4 eV is HSE06's by our DFT code.", "As the Fermi level rises through the gap, the defect's charge seems to go from +1 to −1. (+1/−1) isn't settled: at a charge of 0, the search for a trapped hole found only one that has at most a quarter of its orbital on any one atom, and whose depth this method can't give. Such a carrier can still be a small polaron that one atom shares with its neighbours. By r²SCAN or r²SCAN+rVV10, with the self-interaction taken out, most that we examined had over two thirds of their orbital on seven atoms. Whatever that state's energy, the charges +1 and −1 cross 0.47 eV above the valence-band top and 1.89 eV below the conduction-band bottom, so the acceptor level is at least that deep. The charge of +1 may not be stable at all, since the state at a charge of 0 may lie lower.", "Counting from the valence-band top, the study from r²SCAN's energies, in the same gap, has (+1/−1) unsettled at 0.34 eV.", "At a charge of −1, it has 1 Si at 1.69 Å and 2 La at 2.36 to 2.43 Å, where Se had 1 Si at 2.29 Å and 3 La at 3.05 to 3.26 Å (of which 1 La is now 4.07 Å away), and lies 0.7 Å off the site. At a charge of +1, it has 1 Si at 1.77 Å, 1 Se at 1.96 Å and 2 La at 2.64 to 2.79 Å, where Se had 1 Si at 2.29 Å and 3 La at 3.05 to 3.26 Å (of which 1 La is now 4.48 Å away), and lies 1.4 Å off the site, and one Se atom has moved 0.7 Å towards the defect's site.", "Much of the conduction-band bottom lies on La, whose 4f levels r²SCAN misplaces, so the defect's levels are less sure than usual.", "The remaining notes are on the crystal's structure and ground state.", "Its volume ends 8% larger than in the measured structure from which it began, which is beyond the usual error."], "on_the_method": {"known_error": "Only two deep acceptors' levels were checked, which were 0.06 and 0.13 eV deeper than measured."}}, "run_times": {"this_property": ["Our DFT code, r²SCAN single point (24 atoms, 36 k-points): 45 s on 4 vCPUs (Intel Xeon).", "Our DFT code, HSE06 single point with band energies (24 atoms, 36 k-points, bands at 2 k-points): 6.8 min on 32 vCPUs (Intel Xeon).", "Our DFT code, r²SCAN single point with band energies (24 atoms, 45 k-points, bands at 4 k-points): 52 s on 4 vCPUs (Intel Xeon).", "Our DFT code, r²SCAN DFPT Γ-point phonons, permittivity and Born charges with their ground state (24 atoms, 45 k-points, further k-points of its own for the field's response): 3.1 min on 16 vCPUs (AMD EPYC).", "pydefect, finite-size charge corrections, 31 runs: 1 to 4 s each on 4 vCPUs (AMD EPYC), summing to 71 s.", "Its runs, timed or not, include those on the perfect crystal, and the semilocal search for the defect's structures."]}}